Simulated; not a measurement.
{"formula": "NbPd5Zn", "space_group": "P4/mmm", "property": "orbital make-up of the electronic states", "method": {"name": "r²SCAN, with Löwdin's projections of the states", "program": "our DFT code", "known_error": "In our tests on 61 crystals, our DFT code and VASP agreed within 0.05 eV on a centre and 1 point on a share nine times in ten, but another choice of orbitals often changes a share by 10 to 60% of itself, and typically moves a centre by 0.1 eV, or by 0.3 for an early metal's d and 0.7 for a metal's p."}, "notes": ["Our DFT code projects the states on free atoms' orbitals, made orthogonal by Löwdin's method, and our own script averages over energy, so counts and shares are approximate.", "A shell's centre is the mean energy of the middle 80% of its filled states, over all its element's atoms, and its marks are the means around their 10% and 90% points. Its count includes its share of the bonds, so a formally empty shell has one too.", "In our tests against measurement (in arXiv:1505.05245 and arXiv:2007.11150), r²SCAN put the d states of Zn and Cd 1.6 to 3.2 eV too high.", "Energies are from the Fermi level, and states are counted down to −12 eV, or −17 for Nb 4d and Zn 3d. A shell may have gaps between its marks, so its centre is a mean and needn't be a level. Weight in a distant band can pull a mark far out, and the centre too.", "Densities of states are of both spins, and are converged to about 5%, except beside narrow peaks and in dips. Those at the Fermi level are averaged over about 0.1 eV, so beside a steep edge they take in its tail.", "The rest of the states lies in shells that aren't named, such as most elements' outer s, or in no orbital, as between the atoms. Most metals' empty p shells aren't projected on, so their neighbours' counts and shares take in part of that weight."], "values": {"filled_shells": {"Nb 4d": {"electrons_per_atom": 4.0, "centre_eV": -3.14, "lower_mark_eV": -5.1, "upper_mark_eV": -0.6}, "Pd 4d": {"electrons_per_atom": 9.3, "centre_eV": -3.05, "lower_mark_eV": -5.0, "upper_mark_eV": -1.2}, "Zn 3d": {"electrons_per_atom": 10.0, "centre_eV": -6.95, "lower_mark_eV": -7.1, "upper_mark_eV": -6.0}}, "states_at_the_fermi_level_per_eV_per_atom": 0.19, "mean_states_per_eV_per_atom_in_ranges_from_the_fermi_level": {"−1.5 to 0 eV": 0.8, "−0.3 to 0 eV": 0.21, "0 to 0.3 eV": 0.17, "0 to 1.5 eV": 0.58}, "shares_at_the_fermi_level_percent": {"Nb 4d": 34, "Pd 4d": 28, "the rest": 38}, "states_at_the_fermi_level_per_eV_per_atom_of_its_element": {"Nb 4d": 0.45, "Pd 4d": 0.075, "Zn 3d": 0.005}}, "structure": {"cell": {"a": 3.984, "c": 6.896}, "sites": [["Nb", "1a", 0, 0, 0], ["Pd", "1c", 0.5, 0.5, 0], ["Pd", "4i", 0, 0.5, 0.2733], ["Zn", "1d", 0.5, 0.5, 0.5]], "relaxed_in": "r²SCAN", "starting_structure": "a calculated one from the Alexandria database"}, "ground_state": {"method": "r²SCAN", "program": "our DFT code", "energy_above_hull_meV_per_atom": 51, "magnetic_order": "none"}, "notes_on_the_results": {"notes": ["Within 1.5 eV of the Fermi level the density of states, per eV and atom and averaged over about 0.1 eV, is highest (1.45) at −0.80 eV. Within 1.5 eV of the Fermi level it is lowest (0.13) at +0.30 eV."]}, "run_times": {"this_property": ["Our DFT code, r²SCAN single point with density of states (7 atoms, 405 k-points, 2,890-point k-mesh for the density of states): 46 s on 4 vCPUs (Intel Xeon)."]}}